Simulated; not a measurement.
{"formula": "KCoCrSe3", "space_group": "P2_1/m", "property": "electric field gradients and quadrupole couplings", "method": {"name": "r²SCAN", "program": "dft", "known_error": "In our tests on 74 crystals, none a known magnet or with a U, 83 quadrupole couplings lay typically 10% from the measured ones, but small ones can be far off, and in four salts with nearly degenerate d orbitals Fe's Mössbauer splittings were mostly 1.6 to 3 times too large."}, "notes": ["The gradients are for atoms at rest. Vzz is the tensor's principal value of largest size. A coupling is the size of eQVzz/h, for the isotope's tabulated quadrupole moment Q (Stone, IAEA, INDC(NDS)-0833, 2021). A site's number counts its element's sites in the structure's order.", "The gradients are those of the magnetic state, whose order, uneven filling of the orbitals or slight distortion can give a site a gradient or an asymmetry that the structure's symmetry forbids. Where it makes a site's atoms differ, the largest is given. An NQR line leaves out the hyperfine field of that order, which would split it.", "The remaining notes are on the crystal's structure and ground state.", "r²SCAN's large moments can open a gap in a chalcogenide or pnictide of Fe, Co or Ni that is really a metal, as FeSe is, though a real gap may also be over twice as wide.", "r²SCAN can choose the wrong magnetic order, or give one to a crystal that really has none."], "caution": "Some of these results are doubtful; see the notes after them.", "values": {"sites": {"K": {"Vzz_1e21_V_per_m2": -1.07, "asymmetry": 0.42, "isotope": "39K", "quadrupole_coupling_size_MHz": 1.57, "highest_NQR_line_MHz": 0.806}, "Co": {"Vzz_1e21_V_per_m2": -1.38, "asymmetry": 0.86, "Vzz_axis": "along b", "isotope": "59Co", "quadrupole_coupling_size_MHz": 14.0, "highest_NQR_line_MHz": 2.76}, "Cr": {"Vzz_1e21_V_per_m2": 1.61, "asymmetry": 0.19, "isotope": "53Cr", "quadrupole_coupling_size_MHz": 5.86, "highest_NQR_line_MHz": 2.95}, "Se1": {"Vzz_1e21_V_per_m2": -2.71, "asymmetry": 0.63}, "Se2": {"Vzz_1e21_V_per_m2": -6.41, "asymmetry": 0.55}, "Se3": {"Vzz_1e21_V_per_m2": 7.01, "asymmetry": 0.42}}}, "structure": {"cell": {"a": 8.58, "b": 3.831, "c": 9.462, "beta": 111.3}, "sites": [["K", "2e", 0.2173, 0.25, 0.2418], ["Co", "2e", 0.0781, 0.25, 0.6038], ["Cr", "2e", 0.6694, 0.25, 0.1414], ["Se", "2e", 0.1299, 0.25, 0.8655], ["Se", "2e", 0.5285, 0.25, 0.858], ["Se", "2e", 0.7803, 0.25, 0.449]], "relaxed_in": "r²SCAN", "starting_structure": "a calculated one from the Alexandria database"}, "ground_state": {"method": "r²SCAN", "program": "dft", "energy_above_hull_meV_per_atom": 4, "magnetic_order": "antiferromagnetic"}, "notes_on_the_results": {"notes": ["By Löwdin's projections, Co's d orbitals hold 7.60 electrons, and dxy + dx²−y² − (dxz + dyz)/2 − dz² is −0.04, with z along the axis of Vzz. These counts move charge from anions to cations, so they compare only between sites with like neighbours, and to about 0.03 electron. A positive imbalance makes Vzz more positive, but uneven p orbitals, which aren't counted, often outweigh it.", "Where the asymmetry is near 1, Vzz's sign and axis say little."]}, "run_times": {"this_property": ["r²SCAN single point with electric field gradients (24 atoms, 168 k-points, spin-polarised): 2.8 min on 16 vCPUs (Intel Xeon).", "r²SCAN single point (24 atoms, 168 k-points, spin-polarised): 4.0 min on 16 vCPUs (Intel Xeon).", "Together these used 1.8 vCPU-hours."]}}